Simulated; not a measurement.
{"formula": "RbTlPaCl6", "space_group": "P-31c", "property": "magnetic ordering temperature, exchange couplings and magnons", "method": {"name": "r²SCAN+rVV10 fit to collinear orders' energies, with a classical Monte Carlo", "program": "The DFT code and UppASD 6.0.2", "known_error": "Our tests had too few crystals with such spins to give its error."}, "notes": ["These values belong to the calculated collinear order, which may well not be the real one, and another order would have others.", "The couplings are from the energies of collinear orders, with the relaxed crystal held. 9 runs were made, in cells of up to 36 atoms. The k-meshes have 9 to 18 points.", "The remaining notes are on the crystal's structure and ground state.", "Few compounds of Pa have been made, so a missing competing phase is likelier than usual.", "A partly filled 5f shell has several states in r²SCAN, and a calculation can end in one that is up to 0.1 eV per atom above the lowest, with another gap and another ranking of the magnetic orders.", "r²SCAN puts the filled 5f levels of protactinium too high and the empty ones too low, so the real gap may be much wider than r²SCAN's, as it was by 1.5 to 2 eV in our tests of three dioxides.", "With spin–orbit coupling a gap in r²SCAN+rVV10 is usually too narrow, so it needn't be nearer the real one than the gap without.", "r²SCAN+rVV10 can choose the wrong magnetic order, or give one to a crystal that really has none."], "caution": "Some of these results are doubtful; see the notes after them.", "values": {"curie_temperature_K": null}, "structure": {"cell": {"a": 7.945, "c": 11.393}, "sites": [["Rb", "2c", "1/3", "2/3", 0.25], ["Tl", "2b", 0, 0, 0], ["Pa", "2d", "2/3", "1/3", 0.25], ["Cl", "12i", 0.059, 0.388, 0.6197]], "relaxed_in": "r²SCAN+rVV10", "starting_structure": "a calculated one from the Alexandria database"}, "ground_state": {"method": "r²SCAN+rVV10", "program": "dft", "energy_above_hull_meV_per_atom": 43, "magnetic_order": "ferromagnetic", "kind_of_order_is_decided_in_this_method": false}, "notes_on_the_results": {"notes": ["The fit is too poor for any of the figures below to be given as a value. Such a misfit comes from couplings of more than two spins, from orbitals that are filled differently in different orders, or from longer couplings than could be fitted.", "They are fitted to E = −Σ J e·e over pairs of unit vectors, so a positive J favours parallel spins. There are 2 couplings, out to 7.9 Å, which take in those of longer bonds. Of the couplings, 1 is too small to tell from none, and taken as none. The fit misses the energies by 0.01 meV per spin, where those energies span 0.02 meV per spin. The spins are Pa 1.0 μB, by the orders' net moments. Spin–orbit coupling is left out, and the functional describes the f moments of Pa badly, so what follows may be far from the truth.", "No coupling reaches 0.01 meV, so its spins are as good as free, and there are no values.", "The remaining notes are on the crystal's structure and ground state.", "The ground state's moments on protactinium are the spins alone, without the orbital moments that spin–orbit coupling brings. The real moments on protactinium, and their order, may be quite different, or they may vanish.", "The magnetic order is undecided, since the lowest states are too close to rank with confidence. The spins lie 7.3 Å or more apart and hardly couple, so they would be paramagnetic at all but the lowest temperatures."]}, "run_times": {"this_property": ["r²SCAN+rVV10 single point, 2 runs (18 atoms, 18 k-points, spin-polarised): 33 to 47 s each on 4 vCPUs (Intel Xeon).", "r²SCAN+rVV10 single point, 7 runs (36 atoms, spin-polarised): from 13 s to 44 s (both of those: 12 k-points) on 16 vCPUs, summing to 3.0 min.", "Together these used 53 vCPU-minutes."]}}